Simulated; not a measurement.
{"formula": "Zr2Ir2Au", "space_group": "P4/mbm", "property": "optical response and colour of a metal", "method": {"name": "r²SCAN", "program": "dft", "known_error": "In our tests on 21 metals, its reflectance near 633 nm missed the measured one by 4 percentage points in the median, but by 19 to 28 in copper, TiN and AuAl₂, and in an earlier test by 38 in VN."}, "notes": ["The spectrum is that of independent particles, without local fields or spin–orbit coupling. The free electrons' damping isn't calculated, but taken as 0.1 eV. The transitions between bands are smeared by 0.1 eV, and their lifetimes, which would smooth peaks and dips, are left out.", "A reflectance is a flat surface's at normal incidence, and the colour is that of its mirror reflection in daylight. They and ε are means over polarisations. The film is free-standing and has that mean ε, and the sunlight is AM1.5G. The sphere is far smaller than the wavelength, and a value for a range is a mean over photon energy.", "r²SCAN puts the filled d bands of Au too high, so any transitions from them begin too low, in a true metal by some tenths of an eV.", "The lowest plasmon is taken as the first energy at which ε₁ rises through zero with an ε₂ under 2, or under 5 if that zero is sharp. The strongest peak of energy loss can lie far higher. Over 8 eV ε₁ often grazes zero, so the plasmon can be many eV wide, and another zero could have counted. Its energy hasn't been tested against measurement."], "structure": {"cell": {"a": 7.598, "c": 3.174}, "sites": [["Zr", "4g", 0.1632, 0.6632, 0], ["Ir", "4h", 0.3645, 0.8645, 0.5], ["Au", "2b", 0, 0, 0.5]], "relaxed_in": "r²SCAN", "starting_structure": "a calculated one from the Alexandria database"}, "values": {"unscreened_plasma_energy_of_free_electrons_eV": 4.29, "least_unscreened_plasma_energy_over_polarisations_eV": 3.79, "polarisation_of_plasmon_and_onset": "across c", "lowest_plasmon_eV": 12.89, "interband_onset_eV": null, "reflectance_percent": {"450 nm": 46, "550 nm": 53, "633 nm": 51, "650 nm": 51}, "permittivity_at_633_nm": {"ε1": 3.2, "ε2": 20}, "interband_ε2": {"0.5 eV": 79, "0.75 eV": 54, "1 eV": 33, "1.25 eV": 29, "1.5 eV": 22, "2 eV": 20, "3 eV": 16, "5 eV": 13}, "colour_CIELAB": {"L*": 77, "a*": -3, "b*": 5, "C*": 6}, "sunlight_absorbed_by_an_opaque_piece_percent": 42, "daylight_through_a_10_nm_film_percent": 22, "width_of_hyperbolic_range_eV": 0.0, "absorption_of_a_small_sphere_in_water_um2_per_um3": {"400 to 700 nm": 13, "700 to 1350 nm": 5.8}, "mean_interband_ε2_from_800_to_2500_nm": 41}, "ground_state": {"method": "r²SCAN", "program": "dft", "energy_above_hull_meV_per_atom": 62, "magnetic_order": "none"}, "notes_on_the_results": {"notes": ["The free electrons' plasma energy is 4.29 eV (4.5 across c and 3.8 along c). The plasmon is given for light polarised across c, where the crystal conducts best. That polarisation's ε₁ first rises through zero at 1.66 eV, but with an ε₂ of 16 that is too damped to count as a plasmon. The lowest zero that is sharp, or has little loss, is the plasmon at 12.89 eV.", "For light polarised across c, the ε₂ of the transitions between bands is already over 1 at 0.3 eV, the lowest energy that is looked at, so no onset is given. A clear window, in which it stays under 1 just above the plasmon, is looked for only where the plasmon lies under 5 eV.", "At 633 nm, depending on the polarisation, it reflects 49% across c and 56% along c, a contrast of 7 points.", "The absorption of a small sphere of it in water has no strong, clear peak between 0.5 and 5 eV, but rises to 40 μm² per μm³ by 5 eV. The sphere's plasmon needs ε₁ near −3.5 and a small ε₂.", "From 2.28 eV to 4.19 eV, ε₁ is negative for one polarisation and positive for another, and that is the widest of several such stretches. But to count as hyperbolic it has to be larger in size than ε₂ in both, and no such range is 0.05 eV wide. Within that stretch it comes nearest at 3.92 eV, where ε is 3.1 + 13i across c and −2.8 + 12i along c."]}, "run_times": {"this_property": ["r²SCAN single point with independent-particle optics (10 atoms, 350 k-points, 175-point k-mesh for the optics, 174 bands, k·p interpolation between the k-points): 1.8 min on 4 vCPUs (AMD EPYC)."]}}